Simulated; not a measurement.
{"formula": "Ba5Al5Sn", "space_group": "P-6m2", "property": "Mössbauer parameters", "of": {"nucleus": "119Sn"}, "method": {"name": "r²SCAN", "program": "dft", "known_error": "In our tests its isomer shifts missed 27 measured ones by 0.12 mm/s on average, and its splittings were typically a quarter off, and too large for tin(II)."}, "notes": ["The parameters are for atoms at rest. The splitting has the sign of eQVzz, for the excited nucleus's tabulated quadrupole moment Q of −132 mb (Stone, IAEA, INDC(NDS)-0833, 2021).", "The isomer shift is against CaSnO₃ or SnO₂, from the density at the nucleus by a straight line that is fitted to measured shifts. How well it ranks similar crystals hasn't been tested.", "Spin–orbit coupling is left out, which can move the gradients at and beside Sn. In our tests it moved some heavy elements' by next to nothing, and Bi's in Bi₂Se₃ by over half."], "values": {"sites": {"Sn": {"isomer_shift_mm_per_s": 1.97, "quadrupole_splitting_mm_per_s": -0.25, "Vzz_1e21_V_per_m2": 2.96, "asymmetry": 0, "Vzz_axis": "along c (towards a neighbouring Ba)"}}}, "structure": {"cell": {"a": 6.067, "c": 11.24}, "sites": [["Ba", "1a", 0, 0, 0], ["Ba", "2h", "1/3", "2/3", 0.3276], ["Ba", "2i", "2/3", "1/3", 0.2007], ["Al", "2g", 0, 0, 0.3257], ["Al", "3k", 0.8219, 0.1781, 0.5], ["Sn", "1c", "1/3", "2/3", 0]], "relaxed_in": "r²SCAN", "starting_structure": "a calculated one from the Materials Project"}, "ground_state": {"method": "r²SCAN", "program": "dft", "energy_above_hull_meV_per_atom": 0, "magnetic_order": "none"}, "notes_on_the_results": {"notes": ["At Sn, a coarser mesh of k-points changes the quadrupole splitting by 0.02 mm/s.", "By Löwdin's projections, Sn's valence shell holds 1.41 s and 3.15 p electrons, of which the p orbital along the axis of Vzz holds 1.01 electrons, and the two across it 1.07 each on average. These counts move charge from anions to cations, so they compare only between sites with like neighbours, and to about 0.03 electron. So small an imbalance says little about the gradient. In a few test crystals an s electron was worth about +3.6 mm/s of shift, and a p electron −0.4."]}, "run_times": {"this_property": ["r²SCAN single point with electric field gradients (11 atoms, 726 k-points): 6 s on 16 vCPUs (AMD EPYC).", "r²SCAN single point with electric field gradients (11 atoms, 320 k-points): 10 s on 4 vCPUs (AMD EPYC).", "r²SCAN single point (11 atoms, 320 k-points): 14 s on 4 vCPUs (AMD EPYC).", "Together these used 3.2 vCPU-minutes."]}}